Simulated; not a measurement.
{"formula": "BaCu4Ga2", "space_group": "I4/mcm", "property": "plasma frequency and Fermi velocity", "method": {"name": "r²SCAN", "program": "The DFT code and BoltzTraP2 26.3.1", "known_error": "In our tests on 28 metals, its plasma frequencies missed the measured ones by 13% in the median and were mostly too high, most of all in the magnets Fe and FeSn, at 1.7 and 2.6 times the measured."}, "notes": ["BoltzTraP2 interpolated the bands from 3991 irreducible k-points. The sums over the Fermi surface are at 300 K, without spin–orbit coupling. The plasma frequency is Drude's, unscreened. All electrons are taken to have one mean free path λ, which isn't calculated. Correlations that make electrons heavier are left out."], "values": {"plasma_frequency_eV": 4.31, "rms_fermi_velocity_1e5_m_per_s": 5.04, "resistivity_times_mean_free_path_1e-16_ohm_m2": 15.0, "lowest_plasma_frequency_eV": 4.08, "highest_plasma_frequency_eV": 4.73, "resistivity_times_mean_free_path_along_best_axis_1e-16_ohm_m2": 12.0, "resistivity_times_mean_free_path_along_worst_axis_1e-16_ohm_m2": 17.0}, "structure": {"cell": {"a": 8.01, "c": 7.446}, "sites": [["Ba", "4a", 0, 0, 0.25], ["Cu", "16l", 0.1352, 0.6352, 0.1614], ["Ga", "8h", 0.3423, 0.8423, 0]], "relaxed_in": "r²SCAN", "starting_structure": "a calculated one from the Alexandria database"}, "ground_state": {"method": "r²SCAN", "program": "dft", "energy_above_hull_meV_per_atom": 73, "magnetic_order": "none"}, "notes_on_the_results": {"notes": ["The plasma frequency is 4.08 eV in the ab plane and 4.73 along c, with a root mean square of 4.31. On their own k-mesh, these sums have 0.48 states per eV and atom at the Fermi level.", "The resistivity times λ is 17.0 × 10⁻¹⁶ Ω m² in the ab plane and 12.0 along c, with a harmonic mean of 15.0."]}, "run_times": {"this_property": ["r²SCAN single point with band energies (14 atoms, 192 k-points, bands at 40 k-points): 43 s on 4 vCPUs (Intel Xeon).", "r²SCAN single point with band energies, 15 runs (14 atoms, 192 k-points): from 17 s (bands at 212 k-points) to 2.9 min (bands at 735 k-points) on 16 vCPUs, summing to 13 min.", "BoltzTraP2, band interpolation and Boltzmann transport, 5 runs (14 atoms, 6 bands): from 5 s (40 irreducible k-points) to 15 s (1,470 irreducible k-points) on 4 vCPUs (AMD EPYC), summing to 41 s.", "BoltzTraP2, band interpolation and Boltzmann transport (14 atoms, 6 bands, 3,991 irreducible k-points): 69 s on 32 vCPUs (Intel Xeon).", "Together these used 4.3 vCPU-hours."]}}